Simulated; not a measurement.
{"formula": "Rb2ZrH6", "space_group": "Ama2", "property": "refractive index and optical absorption", "method": {"name": "r²SCAN by independent particles, moved to HSE06's gap, without excitons, local fields, phonons or spin–orbit coupling", "program": "dft", "known_error": "In our tests on 54 crystals with direct gaps over 1.2 eV, it missed the refractive index measured below the gap by 3% on average, while Abbe numbers were about a quarter too high, and absorption near the edge was often only half the measured."}, "notes": ["Coordinates of k are in the reciprocal axes of the conventional cell.", "The remaining notes are on the crystal's structure and ground state.", "The gap in r²SCAN is typically 20 to 30% too narrow, by our tests."], "structure": {"cell": {"a": 6.529, "b": 11.951, "c": 6.735}, "sites": [["Rb", "8c", 0.0022, 0.1632, 0], ["Zr", "4b", 0.25, 0.4635, 0.0301], ["H", "4a", 0, 0, 0.3238], ["H", "4b", 0.25, 0.3239, 0.1751], ["H", "4b", 0.25, 0.3357, 0.8409], ["H", "4b", 0.25, 0.4879, 0.3187], ["H", "8c", 0.0498, 0.0899, 0.5904]], "relaxed_in": "r²SCAN", "starting_structure": "a guess, made by putting other elements into another crystal's structure, and relaxing or resizing it with learned potentials"}, "values": {"refractive_index_at_long_wavelengths": 1.89, "electronic_permittivity": 3.57, "refractive_index_at_589_nm": 1.95, "refractive_index_at_589_nm_by_polarisation": {"along a": 2.02, "along b": 1.91, "along c": 1.92}, "birefringence_at_long_wavelengths": 0.09, "birefringence_at_589_nm": 0.11, "abbe_number": 20, "onset_of_direct_absorption_at_1_per_μm_eV": 4.24, "onset_above_band_gap_eV": 0.19, "onset_of_direct_absorption_at_10_per_μm_eV": 4.42, "direct_absorption_at_589_nm_per_μm": 0, "efficiency_of_an_ideal_solar_cell_0.5_μm_thick_by_direct_absorption_percent": 0.0}, "ground_state": {"method": "r²SCAN", "program": "dft", "energy_above_hull_meV_per_atom": 0, "magnetic_order": "none"}, "notes_on_the_results": {"notes": ["Every transition is moved up by 0.63 eV, which makes the least direct gap 4.05 eV, as in HSE06. That is also its band gap.", "The transition across r²SCAN's least direct gap, at the zone-boundary point k = (0, 1, 0), is weak: its Kane energy 2|p|²/m is 0.24 eV, as a mean over polarisations (0.00 along a, 0.00 along b and 0.71 along c). The first transition at that point whose mean Kane energy is 1 eV or more lies 0.63 eV higher.", "Some polarisation reaches 1 per μm at 4.10 eV, and at 4.49 eV all of them do, a spread of 0.40 eV. By axis, it is first reached at 4.49 eV along a, 4.26 eV along b and 4.10 eV along c.", "Up to 11 eV, the mean ε₂, smoothed by 0.1 eV, has peaks of 3.8 at 5.0 eV and 4.8 at 6.3 eV.", "The onsets share the error of HSE06's gap. In our tests on crystals other than halides to which it gave 4 to 6 eV, HSE06 missed 14 measured band gaps by 0.4 eV on average, nearly always too narrow, and 28 edges of absorption by as much, either way.", "The remaining notes are on the crystal's structure and ground state.", "The crystal's relaxation began in space group Cc with 18 atoms in the primitive cell, and ended within 0.03 Å of the higher symmetry of space group Ama2."]}, "run_times": {"this_property": ["HSE06 single point with band energies (18 atoms, 3×3×3 k-mesh, bands at 6 k-points): 15 s on 16 vCPUs (Intel Xeon).", "r²SCAN single point with independent-particle optics (18 atoms, 72 k-points, 36-point k-mesh for the optics, 102 bands, k·p interpolation between the k-points): 51 s on 4 vCPUs (Intel Xeon).", "r²SCAN single point with independent-particle optics (18 atoms, 72 k-points, 1 k-point for the optics, 39 empty bands): 48 s on 4 vCPUs (Intel Xeon).", "Together these used 11 vCPU-minutes."]}}